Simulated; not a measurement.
{"formula": "ReF6", "space_group": "Pnma", "property": "magnetic ground state among collinear orders", "method": {"name": "r²SCAN+rVV10", "program": "dft", "known_error": "On insulators without a U in our tests, it told rightly whether a magnet has a net moment or is an antiferromagnet in 124 of 135, missed measured ordered moments by 0.4 μB on average, and gave an order to 9 of 22 that really have none. Its competing phases and elements may have used any of our builds. Put on one zero, their energies agreed within 0.13 meV per atom in nine of ten, but about one magnetic run in fifty ended in another state."}, "notes": ["The moments are spins alone, and a site's is that within a sphere whose radius is about 0.4 of its atom's shortest bond. That holds only a third to three quarters of a 4d or 5d ion's spin.", "A label such as F1 counts that element's sites, in the structure's order.", "The values with spin–orbit coupling rest on a further run, with no atom moved and the spins started along c. All the others leave it out.", "Without a U, the gap in r²SCAN+rVV10 of a compound with moments on an open d shell can be several times too narrow.", "The magnetic orders were compared without spin–orbit coupling, which is strong on Re, and can change which is lowest."], "caution": "Some of these results are doubtful; see the notes after them.", "structure": {"cell": {"a": 9.196, "b": 8.463, "c": 4.797}, "sites": [["Re", "4c", 0.1275, 0.25, 0.0876], ["F", "4c", 0.0073, 0.25, 0.7793], ["F", "4c", 0.248, 0.25, 0.3964], ["F", "8d", 0.0139, 0.0941, 0.2389], ["F", "8d", 0.2413, 0.0938, 0.9386]], "relaxed_in": "r²SCAN+rVV10", "starting_structure": "a calculated one from the Materials Cloud three-dimensional crystals database, as copied in the data set Massive Atomic Diversity"}, "values": {"magnetic_order": "ferromagnetic", "kind_of_order_is_decided_in_this_method": false, "net_moment_μB_per_formula_unit": 1.0, "magnetisation_T": 0.12, "site_moments_μB": {"Re": 0.43, "F1": 0.05, "F2": 0.05}, "with_spin_orbit": {"sizes_of_spin_moments_μB": {"Re": 0.39}, "net_spin_moment_μB_per_formula_unit": 0.9}, "without_it_on_the_same_k_points": {"sizes_of_spin_moments_μB": {"Re": 0.43}, "net_spin_moment_μB_per_formula_unit": 1.0}, "list_of_orders": [{"order": "parallel spins", "energy_meV_per_magnetic_atom": 0}, {"order": "spins opposed in none of the Re–Re pairs at 4.80 Å, none at 4.85 Å and half at 4.91 Å", "energy_meV_per_magnetic_atom": 0.3}, {"order": "spins opposed in none of the Re–Re pairs at 4.80 Å, none at 4.85 Å and all at 4.91 Å", "energy_meV_per_magnetic_atom": 0.7}, {"order": "spins opposed in all of the Re–Re pairs at 4.80 Å, none at 4.85 Å and half at 4.91 Å", "energy_meV_per_magnetic_atom": 0.9}]}, "ground_state": {"method": "r²SCAN+rVV10", "program": "dft", "energy_above_hull_meV_per_atom": 0}, "notes_on_the_results": {"notes": ["By their coarse meshes of k-points, the list's energies can be several meV off.", "The lowest orders that were compared lie within 1 meV per magnetic atom of each other, so in this method the crystal would order only below about 10 K, if at all, unless other pairs of spins couple more strongly.", "The magnetic order is undecided, since the lowest states are too close to rank with confidence. One of them has opposed spins and no net moment, and the values are for another.", "This is the lowest state found from 18 collinear starts. The list's distances and energies, per Re, are from rougher runs with fewer k-points, on the structure relaxed from parallel spins. With the full k-points, and relaxed only where that promised a gain, the best other state lies 0.3 meV per Re higher. The gap depends on the order: in r²SCAN+rVV10 and on the same k-points, another state, with opposed spins and no net moment, has a gap that is 0.06 eV wider. In the rougher runs, an opposed order at +1.5 meV per Re has a gap in r²SCAN+rVV10 that is 0.11 eV wider than parallel spins'. The list leaves out further states, from +0.9 up."]}}